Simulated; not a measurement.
{"formula": "CrTi6O12", "space_group": "P-1", "property": "band gap and magnetic moments under pressure", "method": {"name": "r²SCAN+U (U = 1 eV on Cr and 1.4 eV on Ti), from cells of slightly less and more volume with the shape and atoms relaxed, at 0 K", "program": "dft", "known_error": "In our tests of r²SCAN on nine mostly stiff crystals without moments, the gap's dE/d ln V was on average 1.0 eV from the measured one and its dE/dP 7 meV per GPa, though a soft crystal's error per GPa can be many times that, and those tests say nothing of a magnet's slopes."}, "notes": ["The remaining notes are on the crystal's structure and ground state.", "In our tests on oxides, the gap in r²SCAN with a U missed measured ones by 0.5 eV on average, and was about as often too wide as too narrow.", "r²SCAN+U can choose the wrong magnetic order, or give one to a crystal that really has none.", "With a U, an order of the d orbitals can distort a crystal far more than it really does."], "structure": {"cell": {"a": 5.836, "b": 5.886, "c": 11.752, "alpha": 100.12, "beta": 99.38, "gamma": 100.09}, "sites": [["Cr", "1a", 0, 0, 0], ["Cr", "1b", 0, 0, 0.5], ["Ti", "2i", 0.1309, 0.3077, 0.3034], ["Ti", "2i", 0.1467, 0.3197, 0.8015], ["Ti", "2i", 0.3024, 0.614, 0.0695], ["Ti", "2i", 0.3044, 0.6122, 0.5599], ["Ti", "2i", 0.3827, 0.8596, 0.3506], ["Ti", "2i", 0.4004, 0.854, 0.8341], ["O", "2i", 0.0422, 0.9181, 0.3334], ["O", "2i", 0.0825, 0.8776, 0.8479], ["O", "2i", 0.0841, 0.3217, 0.4706], ["O", "2i", 0.0919, 0.3153, 0.9602], ["O", "2i", 0.173, 0.5803, 0.2154], ["O", "2i", 0.1901, 0.5595, 0.7039], ["O", "2i", 0.3158, 0.9319, 0.5358], ["O", "2i", 0.3195, 0.9572, 0.0645], ["O", "2i", 0.4101, 0.1764, 0.7837], ["O", "2i", 0.4291, 0.1807, 0.2971], ["O", "2i", 0.4319, 0.5909, 0.9074], ["O", "2i", 0.439, 0.5794, 0.4154]], "relaxed_in": "r²SCAN+U (U = 1 eV on Cr and 1.4 eV on Ti)", "starting_structure": "a calculated one from the Alexandria database"}, "values": {"gap_slope_with_pressure_meV_per_GPa": -16.0, "gap_slope_with_log_volume_eV": 3.33, "least_direct_gap_slope_with_log_volume_eV": 2.69, "log_moment_slope_with_log_volume": 0.1, "hydrostatic_bulk_modulus_GPa": 208}, "ground_state": {"method": "r²SCAN+U", "program": "dft", "energy_above_hull_meV_per_atom": 18, "band_gap_eV": 0.53, "magnetic_order": "ferromagnetic"}, "notes_on_the_results": {"notes": ["With 2% less and more volume (steps of 0.02 in ln V), and the shape and atoms relaxed, in the same magnetic order, the pressure changes by +4.36 and −3.95 GPa, which is a bulk modulus of 208 GPa. Each 1% of volume changes a by 0.39%, b by 0.28% and c by 0.33%, and the angles too.", "The r²SCAN+U gap changes by −68 meV when squeezed and by +65 meV when stretched, so dE/d ln V is 3.33 eV and dE/dP is −16.0 meV per GPa.", "The least direct gap changes by −54 meV when squeezed and by +53 meV when stretched, so its dE/d ln V is 2.69 eV and its dE/dP is −12.9 meV per GPa.", "The integral of the spin density's size, which is 0.34 μB per atom, changes by −0.19% when squeezed and by +0.20% when stretched, so d ln m/d ln V is 0.10. The net moment doesn't change.", "The remaining notes are on the crystal's structure and ground state.", "The crystal's relaxation began in space group R-3 with 19 atoms in the primitive cell, and didn't keep that symmetry."]}, "run_times": {"this_property": ["r²SCAN+U relaxation in a fixed cell, 9 runs (76 atoms, 50 k-points, spin-polarised): from 1.8 min (1 step) to 8.9 min (8 steps) on 16 vCPUs (AMD EPYC), summing to 64 min.", "r²SCAN+U single point, 3 runs (38 atoms, 140 k-points, spin-polarised): 61 to 68 s each on 16 vCPUs (AMD EPYC), summing to 3.2 min.", "r²SCAN+U single point with band energies, 3 runs (38 atoms, 140 k-points, bands at 64 k-points, spin-polarised): 82 to 96 s each on 16 vCPUs (AMD EPYC), summing to 4.4 min.", "Together these used 19 vCPU-hours."]}}